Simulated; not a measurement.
{"formula": "MoSe2", "space_group": "P6_3/mmc", "property": "a dopant's or impurity's charge states, levels and formation energy", "of": {"defect": "C on Mo's site"}, "series": ["Guests on Mo's site in MoSe2 (P6_3/mmc)", "C on Mo's site in different crystals"], "results": {"r²SCAN+rVV10": {"method": {"name": "r²SCAN+rVV10 supercell at one k-point, searched from several starting structures in PBEsol, corrected for its size, and set against HSE06's band edges, with the energies of the states that are stable or nearly so from a larger supercell of 114 atoms at four k-points", "program": "VASP 6.6.1 for the supercells and the alignment of the band edges, and our DFT code for the host's permittivities, gap in HSE06 and competing phases, with our own scripts for the search, the relaxations and the size correction", "known_error": "As it's run here, against 16 measured levels of s and p elements on a site (12 in Si or Ge), this method was 0.09 eV off on average, or 7% of the gap (34% at worst), where guessing mid-gap is 31% off. That passed our mark. It gave no value for 2 more. The tests of the method as it's run here weren't blind: the calculation, and our rules for which values count, were refined after results on those cases had been seen, though nothing was fitted to them. Formation energies were checked only for 8 interstitial 3d metals in Si, and were 0.43 eV (16%) from measured ones on average, and mostly too low.", "formation_energies": "They are VASP's, all raised by 0.04 eV, which is our DFT code's difference from it on single points at a charge of −1, each with its own elements. That is because VASP's PAW files here are lighter."}, "values": {"host_band_gap_in_HSE06_eV": 1.39, "stable_charges": [1, 0, -1, -2], "transition_levels": [{"charges": "+1/0", "above_valence_band_eV": 0.27, "below_conduction_band_eV": 1.13}, {"charges": "0/-1", "above_valence_band_eV": 0.45, "below_conduction_band_eV": 0.94}, {"charges": "-1/-2", "above_valence_band_eV": 1.02, "below_conduction_band_eV": 0.37}], "formation_energy_with_fermi_level_at_valence_band_top_eV": {"+2": 5.44, "+1": 4.94, "0": 5.21, "-1": 5.66, "-2": 6.68, "-3": 8.44}, "formation_energy_with_fermi_level_in_mid_gap_eV": 4.96, "growth_for_these_energies": {"favours_the_defect": "most", "chemical_potentials_from_elements_at_0_K_eV": {"C": 0.0, "Mo": -2.27}, "in_equilibrium_with": ["elemental C", "elemental Se"]}, "unpaired_electrons": {"+1": 1, "0": null, "-1": 1, "-2": 0}, "capture_of_a_carrier": {"check_of_the_relaxation_energy": {"method": "r²SCAN+rVV10 in VASP, on its own structures, corrected for each cell's size", "in_the_first_supercell_at_one_k_point_eV": 0.08, "in_114_atoms_with_four_k_points_eV": 0.12}, "charge_before": 0, "captures": "electron", "zero_phonon_line_eV": 0.94, "relaxation_energy_eV": 0.08, "mean_phonon_energy_meV": null, "huang_rhys_factor": null, "classical_barrier_to_nonradiative_capture_eV": null, "emission_peak_if_radiative_eV": 0.87, "emission_width_at_300_K_eV": 0.15}}, "bader_charges": {"method": "Bader's partition of r²SCAN+rVV10's density in our DFT code, on VASP's structures and spins, in units of e. They are usually much smaller than formal charges.", "by_the_cell's_charge": {"+1": {"guest": -0.55, "atom_that_it_replaces": 1.07, "nearest_neighbours": [{"element": "Se", "count": 4, "mean_charge": -0.1, "in_the_perfect_crystal": -0.53}]}, "0": {"guest": -0.76, "atom_that_it_replaces": 1.07, "nearest_neighbours": [{"element": "Mo", "count": 1, "mean_charge": 1.12, "in_the_perfect_crystal": 1.07}, {"element": "Se", "count": 3, "mean_charge": -0.04, "in_the_perfect_crystal": -0.53}]}, "−1": {"guest": -0.54, "atom_that_it_replaces": 1.07, "nearest_neighbours": [{"element": "Se", "count": 4, "mean_charge": -0.16, "in_the_perfect_crystal": -0.53}]}, "−2": {"guest": -0.54, "atom_that_it_replaces": 1.07, "nearest_neighbours": [{"element": "Se", "count": 4, "mean_charge": -0.18, "in_the_perfect_crystal": -0.53}]}}}, "second_code": {"method": "Our DFT code repeated the stable states in r²SCAN+rVV10 as single points on VASP's structures and spins, with its own PAW files and its own energies of the elements. It then searched each for a lower electronic state, with the spin free and the atoms held. The structures, the band edges, any change in a larger supercell and any hydrogen-like estimate are taken from the first calculation, so those aren't checked.", "levels_above_valence_band": {"(+1/0)": {"VASP_eV": 0.27, "dft_eV": 0.27, "difference_as_percent_of_the_gap": 0.1}, "(0/−1)": {"VASP_eV": 0.45, "dft_eV": 0.46, "difference_as_percent_of_the_gap": 0.6}, "(−1/−2)": {"VASP_eV": 1.02, "dft_eV": 1.03, "difference_as_percent_of_the_gap": 0.4}}, "formation_energy_from_the_elements_in_mid_gap": {"VASP_eV": 7.18, "dft_eV": 7.23, "difference_as_percent": 0.6}, "search_by_charge": {"+1": "It found no state more than 0.05 eV lower.", "0": "It found no state more than 0.05 eV lower.", "−1": "It found no state more than 0.05 eV lower.", "−2": "It found no state more than 0.05 eV lower."}}, "g0w0": {"method": "Our DFT code ran G₀W₀ from r²SCAN, without spin–orbit coupling, on the host's own cell, with a k-mesh of 5×5×2, and on the defect's closed shells, with the supercell's 54 sites and one k-point. A closed shell's quasiparticle gives the level with the atoms held, and our own code corrects that for the cell's size, taking its charge as a point. It also adds the change that treating the layers as dielectric slabs makes to r²SCAN+rVV10's level in that cell. VASP's energy of the relaxation that follows is added where an electron leaves, and subtracted where one arrives. A level that takes several electrons at once is the mean of its steps. These levels weren't converged in the cell's size or checked against measurements, and a d or f level can depend strongly on the functional from which G₀W₀ starts.", "host's_gap_eV": 1.3, "levels": {"(−1/−2)": {"r²SCAN+rVV10's_level_as_percent_of_HSE06's_gap": 73, "G₀W₀'s_level_above_its_valence_band_eV": 1.05, "as_percent_of_its_gap": 81, "steps": [{"from_charge": -2, "to_charge": -1, "G₀W₀'s_level_with_the_atoms_held_eV": 0.98, "r²SCAN+rVV10's_relaxation_energy_eV": 0.07}]}}}}, "HSE06": {"method": {"name": "HSE06 supercell at one k-point, with the atoms relaxed from where r²SCAN+rVV10 left them after a search in PBEsol, and corrected for its size, with r²SCAN+rVV10's changes of energy in a larger supercell of 114 atoms at four k-points", "program": "Our DFT code, after the semilocal runs in VASP 6.6.1, with our own scripts for the search, the relaxations and the size correction", "known_error": "As it's run here, against 18 measured levels of s and p elements on a site (13 in Si or Ge), this method was 0.08 eV off on average, or 9% of the gap (36% at worst), and mostly too high, where guessing mid-gap is 32% off. That passed our mark. The tests of the method as it's run here weren't blind: the calculation, and our rules for which values count, were refined after results on those cases had been seen, though nothing was fitted to them."}, "values": {"host_band_gap_eV": 1.41, "stable_charges": [1, 0, -1, -2], "transition_levels": [{"charges": "+1/0", "above_valence_band_eV": 0.22, "below_conduction_band_eV": 1.2}, {"charges": "0/-1", "above_valence_band_eV": 0.27, "below_conduction_band_eV": 1.14}, {"charges": "-1/-2", "above_valence_band_eV": 0.95, "below_conduction_band_eV": 0.46}], "capture_of_a_carrier": {"check_of_the_relaxation_energy": {"method": "r²SCAN+rVV10 in VASP, on its own structures, corrected for each cell's size", "in_the_first_supercell_at_one_k_point_eV": 0.07, "in_114_atoms_with_four_k_points_eV": 0.06}, "charge_before": -2, "captures": "hole", "zero_phonon_line_eV": 0.95, "relaxation_energy_eV": 0.07, "mean_phonon_energy_meV": null, "huang_rhys_factor": null, "classical_barrier_to_nonradiative_capture_eV": null, "emission_peak_if_radiative_eV": 0.87, "emission_width_at_300_K_eV": 0.15}}}, "DD-RSH-CAM": {"method": {"name": "DD-RSH-CAM supercell at one k-point, with the atoms relaxed from where r²SCAN+rVV10 left them after a search in PBEsol, and corrected for its size, with r²SCAN+rVV10's changes of energy in a larger supercell of 114 atoms at four k-points", "program": "Our DFT code, after the semilocal runs in VASP 6.6.1, with our own scripts for the search, the relaxations and the size correction", "known_error": "As it's run here, against 16 measured levels of s and p elements on a site (13 in Si or Ge), this method was 0.10 eV off on average, or 10% of the gap (42% at worst), and mostly too high, where guessing mid-gap is 31% off. That passed our mark. It gave no value for 2 more. The tests of the method as it's run here weren't blind: the calculation, and our rules for which values count, were refined after results on those cases had been seen, though nothing was fitted to them."}, "values": {"host_band_gap_eV": 1.38, "stable_charges": [1, -1, -2], "further_charges_may_be_stable": true, "transition_levels": [{"charges": "+1/-1", "above_valence_band_eV": 0.26, "below_conduction_band_eV": 1.12}, {"charges": "-1/-2", "above_valence_band_eV": 0.96, "below_conduction_band_eV": 0.43}], "capture_of_a_carrier": {"check_of_the_relaxation_energy": {"method": "r²SCAN+rVV10 in VASP, on its own structures, corrected for each cell's size", "in_the_first_supercell_at_one_k_point_eV": 0.07, "in_114_atoms_with_four_k_points_eV": 0.06}, "charge_before": -2, "captures": "hole", "zero_phonon_line_eV": 0.96, "relaxation_energy_eV": 0.07, "mean_phonon_energy_meV": null, "huang_rhys_factor": null, "classical_barrier_to_nonradiative_capture_eV": null, "emission_peak_if_radiative_eV": 0.89, "emission_width_at_300_K_eV": 0.14}}}}, "agreement": "The functionals r²SCAN+rVV10, HSE06 and DD-RSH-CAM agree that this defect can turn positive (a donor level) or negative (an acceptor level), but not on its charges: in r²SCAN+rVV10 and HSE06 it is stable at a charge of +1, 0, −1 and −2; in DD-RSH-CAM at +1, −1 and −2. A level counts here however deep it is, and needn't dope the crystal. Further charges may be stable in DD-RSH-CAM. Of the levels that can be compared, (0/−1) differs most: r²SCAN+rVV10 and HSE06 put it 32% and 19% of the way up their gaps, and differ by 13% of the gap. These results aren't independent: the hybrids start from r²SCAN+rVV10's structures and spins, or from each other's, and try no other charge, and r²SCAN+rVV10 takes HSE06's band edges.", "formation_energy_from_the_elements_in_mid_gap": {"about": "The guest comes from its element at 0 K, and any atom that it replaces returns to its own, so no compound limits their chemical potentials. The Fermi level is in the middle of HSE06's gap, and each method has its own lowest charge there. The elements have r²SCAN's structures and magnetic orders in each method, but for weak moments and moves worth under 0.05 eV, and any change that r²SCAN found in a larger supercell is added in each. Unless it's noted otherwise, the r²SCAN and rev-vdW-DF2 values are VASP's, shifted by our DFT code's difference from it on single points in r²SCAN. The HSE06 value comes from the same code and supercells as its levels, with no dispersion forces. The rev-vdW-DF2 value comes from single points in VASP on r²SCAN's structures and spins, at each charge within 0.5 eV of the lowest in r²SCAN. HSE06's and rev-vdW-DF2's formation energies haven't been checked against measurements. HSE06's value rests on elemental Mo, and a hybrid is poorly suited to a metal with partly filled d bands.", "r²SCAN+rVV10": {"program": "VASP, shifted towards our DFT code", "charge": -1, "energy_eV": 7.23}, "HSE06": {"program": "our DFT code", "charge": -1, "energy_eV": 7.24, "by_charge_with_fermi_level_at_valence_band_top_eV": {"+1": 7.45, "0": 7.67, "−1": 7.94, "−2": 8.89}}, "rev-vdW-DF2": {"program": "VASP, shifted towards our DFT code", "charge": -1, "energy_eV": 6.91}, "agreement": {"on_the_sign": "they agree", "spread_eV": 0.33, "spread_as_percent_of_the_mean_size": 5}}, "explaining_quantities": {"about": "These are for the first supercell, and the charges that came out stable, except those whose energy is only an estimate. Each functional relaxes from the last one's structure, and stops once it's predicted to gain under 8 meV more (16 in r²SCAN, after its first step), so distances may be a few hundredths of an Å off its own minimum, or still the last one's. One k-point can split bonds that should be equal, by as much as 6% for a soft centre in a narrow gap, and so a splitting of that size doesn't show a real distortion. A guest's move off its site may be false too. Orbitals are Kohn–Sham ones at the supercell's one k-point, which misses the band edges, and count from that functional's own valence-band top with no correction for the cell's charge, so they aren't transition levels. The nearest atoms needn't all be bonded.", "host_band_edges_on_r²SCAN+rVV10's_structure_with_the_mean_potentials_aligned": {"r²SCAN+rVV10": {"valence_band_top_eV": 0.0, "conduction_band_bottom_eV": 0.98}, "HSE06": {"valence_band_top_eV": -0.24, "conduction_band_bottom_eV": 1.15}}, "host_static_permittivity_in_r²SCAN_principal_values": [6.8, 16.4, 16.4], "r²SCAN+rVV10": {"moments_and_shares": "within VASP's atomic spheres", "nearest_atoms_of_the_replaced_atom_Å": {"Se": [2.52, 2.52, 2.53, 2.53, 2.53, 2.53]}, "by_charge": {"+1": {"no_atom_moved_in_this_functional": true, "nearest_atoms_Å": {"Se": [1.98, 2.01, 2.01, 2.03], "Mo": [3.22, 3.22]}, "guest_off_its_site_Å": 0.89, "largest_move_of_a_host_atom_Å": 1.03, "the_cell's_moment_μB": 1, "moment_on_the_guest_μB": 0.0, "highest_filled_orbital": {"eV": -0.31, "percent_on_the_guest": 0}, "lowest_empty_orbital": {"eV": -0.07, "percent_on_the_guest": 0}}, "0": {"is_settled": false, "nearest_atoms_Å": {"Se": [1.94, 1.97, 1.97, 3.05], "Mo": [2.23, 2.69]}, "guest_off_its_site_Å": 1.27, "largest_move_of_a_host_atom_Å": 0.67, "the_cell's_moment_μB": 2, "moment_on_the_guest_μB": 0.01, "highest_filled_orbital": {"eV": -0.01, "percent_on_the_guest": 0}, "lowest_empty_orbital": {"eV": 0.29, "percent_on_the_guest": 1}}, "-1": {"no_atom_moved_in_this_functional": true, "nearest_atoms_Å": {"Se": [1.99, 2.0, 2.01, 2.04], "Mo": [3.18, 3.19]}, "guest_off_its_site_Å": 0.85, "largest_move_of_a_host_atom_Å": 0.95, "the_cell's_moment_μB": 1, "moment_on_the_guest_μB": 0.01, "highest_filled_orbital": {"eV": 0.37, "percent_on_the_guest": 0}, "lowest_empty_orbital": {"eV": 0.73, "percent_on_the_guest": 1}}, "-2": {"no_atom_moved_in_this_functional": true, "nearest_atoms_Å": {"Se": [1.99, 2.0, 2.02, 2.04], "Mo": [3.15, 3.16]}, "guest_off_its_site_Å": 0.82, "largest_move_of_a_host_atom_Å": 0.88, "the_cell's_moment_μB": 0, "highest_filled_orbital": {"eV": 0.7, "percent_on_the_guest": 1}, "lowest_empty_orbital": {"eV": 1.23, "percent_on_the_guest": 0}}}}, "HSE06": {"moments_and_shares": "Hirshfeld's and Voronoi's, in our DFT code", "nearest_atoms_of_the_replaced_atom_Å": {"Se": [2.51, 2.51, 2.51, 2.51, 2.52, 2.52]}, "by_charge": {"+1": {"nearest_atoms_Å": {"Se": [1.97, 2.0, 2.0, 2.01], "Mo": [3.22, 3.22]}, "guest_off_its_site_Å": 0.9, "largest_move_of_a_host_atom_Å": 1.04, "the_cell's_moment_μB": 1, "moment_on_the_guest_μB": 0.01, "highest_filled_orbital": {"eV": -0.33, "percent_on_the_guest": 0}, "lowest_empty_orbital": {"eV": 0.22, "percent_on_the_guest": 1}}, "0": {"nearest_atoms_Å": {"Se": [1.91, 1.95, 1.96, 3.05], "Mo": [2.22, 2.69]}, "guest_off_its_site_Å": 1.27, "largest_move_of_a_host_atom_Å": 0.66, "the_cell's_moment_μB": 2, "moment_on_the_guest_μB": 0.02, "highest_filled_orbital": {"eV": -0.1, "percent_on_the_guest": 1}, "lowest_empty_orbital": {"eV": 0.66, "percent_on_the_guest": 1}}, "-1": {"nearest_atoms_Å": {"Se": [1.97, 1.99, 2.0, 2.02], "Mo": [3.17, 3.18]}, "guest_off_its_site_Å": 0.84, "largest_move_of_a_host_atom_Å": 0.95, "the_cell's_moment_μB": 1, "moment_on_the_guest_μB": 0.01, "highest_filled_orbital": {"eV": 0.35, "percent_on_the_guest": 1}, "lowest_empty_orbital": {"eV": 1.19, "percent_on_the_guest": 2}}, "-2": {"nearest_atoms_Å": {"Se": [1.97, 1.99, 2.0, 2.02], "Mo": [3.15, 3.16]}, "guest_off_its_site_Å": 0.82, "largest_move_of_a_host_atom_Å": 0.88, "the_cell's_moment_μB": 0, "highest_filled_orbital": {"eV": 0.76, "percent_on_the_guest": 1}, "lowest_empty_orbital": {"eV": 1.59, "percent_on_the_guest": 0}}}}, "DD-RSH-CAM": {"moments_and_shares": "Hirshfeld's and Voronoi's, in our DFT code", "nearest_atoms_of_the_replaced_atom_Å": {"Se": [2.51, 2.51, 2.52, 2.51, 2.52, 2.52]}, "by_charge": {"+1": {"nearest_atoms_Å": {"Se": [1.97, 2.0, 2.0, 2.01], "Mo": [3.22, 3.22]}, "guest_off_its_site_Å": 0.9, "largest_move_of_a_host_atom_Å": 1.04, "the_cell's_moment_μB": 1, "moment_on_the_guest_μB": 0.01, "highest_filled_orbital": {"eV": -0.32, "percent_on_the_guest": 0}, "lowest_empty_orbital": {"eV": 0.28, "percent_on_the_guest": 1}}, "-1": {"nearest_atoms_Å": {"Se": [1.97, 1.99, 2.0, 2.02], "Mo": [3.18, 3.19]}, "guest_off_its_site_Å": 0.85, "largest_move_of_a_host_atom_Å": 0.95, "the_cell's_moment_μB": 1, "moment_on_the_guest_μB": 0.01, "highest_filled_orbital": {"eV": 0.37, "percent_on_the_guest": 1}, "lowest_empty_orbital": {"eV": 1.17, "percent_on_the_guest": 2}}, "-2": {"nearest_atoms_Å": {"Se": [1.97, 1.99, 2.01, 2.02], "Mo": [3.15, 3.16]}, "guest_off_its_site_Å": 0.82, "largest_move_of_a_host_atom_Å": 0.88, "the_cell's_moment_μB": 0, "highest_filled_orbital": {"eV": 0.73, "percent_on_the_guest": 1}, "lowest_empty_orbital": {"eV": 1.59, "percent_on_the_guest": 0}}}}}, "structure": {"host": {"relaxed_in": "r²SCAN+rVV10", "relaxed_by": "our DFT code", "cell": {"a": 3.305, "c": 13.093}, "sites": [["Mo", "2c", "1/3", "2/3", 0.25], ["Se", "4f", "1/3", "2/3", 0.6234]], "starting_structure": "a calculated one from the Materials Project"}, "defect_in_r²SCAN+rVV10": {"supercell_vectors_Å": [[9.916, 0.0, 0.0], [4.958, 8.588, 0.0], [0.0, 0.0, 13.093]], "the_16_nearest_atoms_from_the_guest_by_charge_Å": {"+1": [["Se", -1.5, -0.87, 0.97], ["Se", 1.71, -0.86, 0.6], ["Se", 0.12, 1.92, 0.6], ["Se", -0.8, -0.46, -1.81], ["Mo", -3.1, 0.18, -0.82], ["Mo", -1.4, -2.78, -0.83], ["Se", 1.93, -0.94, -2.61], ["Se", 0.15, 2.15, -2.62], ["Mo", -1.53, 3.03, -0.95], ["Mo", 1.85, -2.85, -0.95], ["Mo", 1.82, 3.01, -1.01], ["Mo", 3.52, 0.07, -1.01], ["Se", 0.22, -3.77, 0.76], ["Se", -3.16, 2.08, 0.76], ["Se", 3.43, 1.98, 0.64], ["Se", 0.23, 0.1, 4.03]], "0, not settled": [["Se", -0.85, 0.56, 1.65], ["Se", -0.85, 1.15, -1.35], ["Se", 0.58, -1.64, -0.94], ["Mo", 0.86, 2.02, 0.34], ["Mo", 2.51, -0.81, 0.49], ["Se", 2.56, 1.08, -1.26], ["Se", 0.98, -1.85, 2.25], ["Mo", -2.5, 2.07, 0.35], ["Se", -2.54, -1.78, -1.18], ["Se", 2.49, 1.09, 2.1], ["Se", -2.56, -1.87, 2.12], ["Mo", 0.87, -3.69, 0.56], ["Se", 0.85, 3.98, -1.25], ["Mo", -4.19, -0.88, 0.39], ["Se", 0.79, 3.83, 2.1], ["Se", -4.15, 1.07, -1.25]], "-1": [["Se", -0.02, 1.71, -1.01], ["Se", -1.56, -1.09, -0.62], ["Se", 1.56, -1.1, -0.63], ["Se", 0.01, 0.96, 1.8], ["Mo", 1.67, 2.6, 0.75], ["Mo", -1.68, 2.6, 0.75], ["Se", -1.77, -1.28, 2.57], ["Se", 1.77, -1.28, 2.57], ["Mo", 3.38, -0.23, 0.88], ["Mo", -3.39, -0.21, 0.88], ["Mo", 1.72, -3.13, 0.93], ["Mo", -1.72, -3.15, 0.92], ["Se", 3.36, 1.65, -0.82], ["Se", -3.36, 1.66, -0.83], ["Se", 0.01, -4.0, -0.72], ["Se", -0.02, -0.28, -4.09]], "-2": [["Se", -0.01, 1.69, -1.04], ["Se", -1.54, -1.13, -0.62], ["Se", 1.54, -1.14, -0.64], ["Se", 0.0, 0.99, 1.79], ["Mo", 1.66, 2.59, 0.71], ["Mo", -1.67, 2.59, 0.7], ["Se", 1.77, -1.32, 2.55], ["Se", -1.78, -1.33, 2.56], ["Mo", 3.37, -0.29, 0.85], ["Mo", -3.38, -0.27, 0.86], ["Mo", 1.69, -3.19, 0.87], ["Mo", -1.7, -3.21, 0.86], ["Se", 3.34, 1.6, -0.85], ["Se", -3.34, 1.61, -0.86], ["Se", -0.02, -0.32, -4.13], ["Se", 0.01, -4.08, -0.8]]}}}, "notes": {"on all the methods": ["Charges from +2 to −4 were calculated, in a supercell of 54 atoms whose images lie 9.9 Å apart. There, at one mean-value k-point, away from Γ, VASP relaxed 112 defect structures with PBEsol, and then, with r²SCAN+rVV10, the best at each charge that the defect held. A relaxation stops, often at its first step in the second functional, once it is predicted to gain under 4 meV more in the first or 8 meV in the second (16 after its first step), and that gain is counted. One that runs out of steps may have up to 50 meV left. The size correction (after Kumagai and Oba) uses a static permittivity of 6.8 to 16.4 by axis. That correction takes the crystal as uniform, and served for the search's comparisons of sites, structures and spins in PBEsol and r²SCAN+rVV10, and for relaxation energies. For the formation energies and levels it was then replaced, in each functional and supercell, by a like correction for a Gaussian charge in a stack of dielectric slabs, one for each layer, with 0.6 Å of vacuum between them and the same overall permittivities. That includes a dipole across the nearest gap between layers, whose size was matched to the far atoms' potentials. None of the tests against measurements used the slabs. Of the structures in PBEsol, 60 began from random distortions, at charges of +1, 0, −1, −2 and −3, and five of these came to no usable end. Where PBEsol left other forms near the best there, the lowest few were relaxed in r²SCAN+rVV10 too. Last, twelve in PBEsol began from the best structure of a nearby charge. That stage, with its finds carried to nearby charges, lowered the first supercell's own state by 0.13 eV at +2 and 0.06 eV at +1. Since the first supercell's size can decide between close structures, four more of them, at charges of +1, 0 and −1, were relaxed in r²SCAN+rVV10 in a larger one too. No clearly lower state came of that.", "An electron that might trap itself beside it wasn't sought.", "Only the nearest neighbours are listed, so longer bonds may be left out.", "Every value leaves out spin–orbit coupling, which in r²SCAN+rVV10 hardly changes the host's gap.", "The host was relaxed with its symmetry kept. On a coarser k-mesh that both codes took, VASP's gap with the supercell's PAW files differs from our DFT code's in HSE06 by −0.001 eV (−0.1%), and in DD-RSH-CAM by +0.014 eV (+1.0%).", "DD-RSH-CAM's share of exact exchange comes from the electronic permittivity in r²SCAN, and wasn't made self-consistent. Fitted to the screening in the random-phase approximation on r²SCAN's bands, its inverse range is 1.35 Å⁻¹.", "The search can still miss a lower structure. In 91 settled defects of a random sample, twelve further random starting structures at each charge that they held lowered the least energy at some Fermi level by over 0.1 eV in 11, in r²SCAN's first supercell. The median of those falls was 0.4 eV (17% of the gap), and the largest 1.9 eV. Counting unstable charges too, 27 of 424 states fell by over 0.1 eV. This record's values include no such further random structures.", "At a charge of +2 and +1, the stage with random starts replaced the search's earlier state, for a gain of under 0.5 eV. That earlier state may not have gone on to any larger supercell or hybrid, where it could be the lower. ", "To scale any error here, 0.1 eV is 7.2% of this crystal's gap in HSE06. The tests and other runs of ours that the methods' notes cite mostly used earlier builds of the programs."], "on r²SCAN+rVV10": ["Aligned by the mean electrostatic potential, HSE06's valence-band top lies 0.24 eV below r²SCAN+rVV10's, and its conduction-band bottom 0.18 eV above r²SCAN+rVV10's, whose gap is 0.98 eV with the supercell's settings. Unless it is said below, a deep level stays put while those edges move, so its depth changes by that edge's shift.", "With r²SCAN+rVV10, VASP also relaxed the states that are stable or nearly so in a larger supercell, of 114 atoms whose images lie 14.4 Å apart, and corrected them likewise. That changed their energies by +0.07 eV at +1, +0.01 eV at 0, −0.06 eV at −1, −0.06 eV at −2 and −0.08 eV at −3. In that cell they and the perfect crystal were last relaxed with four k-points in place of one, which by itself changed their energies by up to 0.02 eV. The results include those changes, while the structures and the relaxation that follows a capture are the first cell's. Any other charge takes the change of the nearest one that was repeated. Counting from the valence-band top, the first cell alone gave (+1/0) at 0.32 eV; (0/−1) at 0.53 eV; (−1/−2) at 1.02 eV.", "Where one more hole or electron leaves the structure and the other spins much as they were, the number of such carriers that are taken to move with their band edge grows by at most one, and beyond the stable charges it doesn't fall. ", "At a charge of 0, with two unpaired electrons and 53% of the atoms' spin on two Mo, it has 3 Se at 1.94 to 1.97 Å and 1 Mo at 2.23 Å, where Mo had 6 Se at 2.53 Å (of which 3 Se are now 3.07 to 3.82 Å away), and lies 1.3 Å off the site. At a charge of −1, with one unpaired electron and 59% of the atoms' spin on two Mo, it has 4 Se at 1.99 to 2.04 Å, where Mo had 6 Se at 2.53 Å (of which 2 Se are now 3.37 Å away), and lies 0.8 Å off the site, and one Se atom has moved 1.0 Å towards the defect's site. At a charge of +1, with one unpaired electron and 68% of the atoms' spin on four Mo, it has 4 Se at 1.98 to 2.03 Å, where Mo had 6 Se at 2.53 Å (of which 2 Se are now 3.38 Å away), and lies 0.9 Å off the site, and one Se atom has moved 1.0 Å towards the defect's site, and two Se have formed a bond of 2.88 Å. At a charge of −2, it has 4 Se at 1.99 to 2.04 Å, where Mo had 6 Se at 2.53 Å (of which 2 Se are now 3.38 Å away), and lies 0.8 Å off the site, and one Se atom has moved 0.9 Å towards the defect's site.", "At a charge of 0 the defect can capture an electron from the conduction-band bottom, which frees 0.94 eV. The atoms then move, by 6.0 amu^½ Å in mass-weighted distance, and give 0.08 eV to phonons, so the emission peaks at 0.87 eV. They relax too little within the cell for the phonons' energy to be told from noise, but by a classical estimate the band is 0.15 eV wide at half its height at 300 K. As it came, that energy is 25 meV, for a Huang–Rhys factor of 3.2, which is only for information. The two states' parabolas cross 2.4 eV up, which is the classical barrier to capture without light. Any error in HSE06's gap passes into these energies. With so little relaxation the barrier can't be told from noise either. In our tests of an earlier version of this method in GaN, emission peaks were 0.15 to 0.9 eV too low, or 4 to 26% of its gap.", "Each layer's mean position in its plane was held, since in a supercell one defect can make whole layers slide, as it couldn't in a large crystal. The spin isn't settled, since in the first supercell, with no unpaired electrons the charge of 0 lies only about 0.02 eV higher than with two.", "With the Fermi level at the valence-band top, the formation energy is 10.55 eV at a charge of −4. By these runs that charge is never stable, and in a larger cell the defect may not keep it.", "At a charge of +2, where it isn't stable, the last carriers may be the band's own, which only so small a cell holds near the defect. The charge 0 is stable by only 0.09 eV, which is within this method's error, so it may not be stable at all.", "The chemical potentials rest on energies at 0 K in r²SCAN+rVV10, by our DFT code, of the elements, the host and any competing phases, each relaxed within its symmetry and searched for lower magnetic states in small cells. Those phases were picked from lists of known and predicted crystals by earlier calculations and learned potentials' estimates, so one may have been missed. Unmeasured cells that seem to be only the host with a little of the guest weren't counted."], "on HSE06": ["Our DFT code then relaxed the perfect cell and eight of the defect's structures in HSE06, on the same lattice but without dispersion forces. The perfect cell's atoms moved by up to 0.02 Å, which gained 0.16 eV, and the defect's structures were given the same moves beforehand. The valence-band top and the gap of 1.41 eV are HSE06's by our DFT code for the crystal's own cell, whose atoms were relaxed likewise, but on a k-mesh and with its symmetry kept. That widened the gap by 0.02 eV.", "At each structure's end our DFT code searched for a lower electronic state, with the net spin free. The atoms were held in that search, so it can miss a state that is lower only once they have moved. At a charge of +2 it found a state 0.08 eV lower, with a net moment of 0.0 μB, which isn't counted, since a carrier is in a band or a wide orbital there, which gains too much by exchange with itself in so small a cell. At a charge of −4 it found a state 0.27 eV lower, with a net moment of 0.0 μB, which isn't counted, since the host's atoms take moments in it.", "With r²SCAN+rVV10, VASP also relaxed the states that are stable or nearly so in a larger supercell, of 114 atoms whose images lie 14.4 Å apart, and corrected them likewise. That changed their energies by +0.07 eV at +1, +0.01 eV at 0, −0.06 eV at −1, −0.06 eV at −2 and −0.08 eV at −3. In that cell they and the perfect crystal were last relaxed with four k-points in place of one, which by itself changed their energies by up to 0.02 eV. HSE06 wasn't run in that cell, and its energies at those charges are given the same changes. Any other charge takes the change of the nearest one that was repeated.", "As the Fermi level rises through the gap, the defect's charge goes from +1 to 0, then −1, then −2. (+1/0) lies 0.22 eV above the valence-band top and 1.20 eV below the conduction-band bottom. (0/−1) lies 0.27 eV above the valence-band top and 1.14 eV below the conduction-band bottom. (−1/−2) lies 0.95 eV above the valence-band top and 0.46 eV below the conduction-band bottom.", "Counting from the valence-band top, the study from r²SCAN+rVV10's energies, in HSE06's gap of 1.39 eV on r²SCAN's structure, has (+1/0) at 0.27 eV; (0/−1) at 0.45 eV; (−1/−2) at 1.02 eV.", "At a charge of 0, with two unpaired electrons and 53% of the atoms' spin on two Mo, it has 3 Se at 1.91 to 1.96 Å and 1 Mo at 2.22 Å, where Mo had 6 Se at 2.51 Å (of which 3 Se are now 3.06 to 3.81 Å away), and lies 1.3 Å off the site. At a charge of +1, with one unpaired electron and 74% of the atoms' spin on six Mo, it has 4 Se at 1.97 to 2.01 Å, where Mo had 6 Se at 2.51 Å (of which 2 Se are now 3.37 Å away), and lies 0.9 Å off the site, and one Se atom has moved 1.0 Å towards the defect's site. At a charge of −1, with one unpaired electron and 68% of the atoms' spin on four Mo, it has 4 Se at 1.97 to 2.02 Å, where Mo had 6 Se at 2.51 Å (of which 2 Se are now 3.35 Å away), and lies 0.8 Å off the site, and one Se atom has moved 1.0 Å towards the defect's site. At a charge of −2, it has 4 Se at 1.97 to 2.02 Å, where Mo had 6 Se at 2.51 Å (of which 2 Se are now 3.36 Å away), and lies 0.8 Å off the site, and one Se atom has moved 0.9 Å towards the defect's site.", "The defect's own relaxation in HSE06 gained 0.01 eV at +2, 0.01 eV at +1, 0.01 eV at 0, 0.01 eV at −1, 0.01 eV at −2, 0.02 eV at −3 and 0.02 eV at −4.", "At a charge of −2 the defect can capture a hole from the valence-band top, which frees 0.95 eV. The atoms then move, by 1.5 amu^½ Å in mass-weighted distance, and give 0.07 eV to phonons, so the emission peaks at 0.87 eV. They relax too little within the cell for the phonons' energy to be told from noise, but by a classical estimate the band is 0.15 eV wide at half its height at 300 K. As it came, that energy is 24 meV, for a Huang–Rhys factor of 3.1, which is only for information. The two states' parabolas cross 2.6 eV up, which is the classical barrier to capture without light. Any error in HSE06's gap passes into these energies. With so little relaxation the barrier can't be told from noise either. This hybrid's light, as it's calculated here, wasn't checked against measurement.", "Each layer's mean position in its plane was held, since in a supercell one defect can make whole layers slide, as it couldn't in a large crystal.", "The charge 0 is stable by only 0.03 eV, which is within this method's error, so it may not be stable at all."], "on DD-RSH-CAM": ["Our DFT code then relaxed the perfect cell and eight of the defect's structures in DD-RSH-CAM, on the same lattice but without dispersion forces. The perfect cell's atoms moved by up to 0.02 Å, which gained 0.14 eV, and the defect's structures were given the same moves beforehand. The valence-band top and the gap of 1.38 eV are DD-RSH-CAM's by our DFT code for the crystal's own cell, whose atoms were relaxed likewise, but on a k-mesh and with its symmetry kept. That widened the gap by 0.02 eV. DD-RSH-CAM's share of exact exchange falls from 100% at short range to 8% at long range, which is the inverse of the crystal's electronic permittivity, and is half way between at 0.4 Å. Where a band edge is made of d levels whose shell isn't full, DD-RSH-CAM's gap can be far too wide: by 1 to 3 eV in the monoxides from MnO to NiO (Liu et al., 2020, J. Phys.: Condens. Matter 32, 015502). In our tests it is 0.7 eV too wide in TiO₂, whose shell is empty, and in LiCoO₂, whose cobalt has no moment, it is 6.5 eV where HSE06 gives 4.2.", "At each structure's end our DFT code searched for a lower electronic state, with the net spin free. The atoms were held in that search, so it can miss a state that is lower only once they have moved. At a charge of +2 it found a state 0.05 eV lower, with a net moment of 0.0 μB, which isn't counted, since a carrier is in a band or a wide orbital there, which gains too much by exchange with itself in so small a cell. At a charge of −4 it found a state 0.24 eV lower, with a net moment of 0.0 μB, which isn't counted, since the host's atoms take moments in it.", "With r²SCAN+rVV10, VASP also relaxed the states that are stable or nearly so in a larger supercell, of 114 atoms whose images lie 14.4 Å apart, and corrected them likewise. That changed their energies by +0.07 eV at +1, +0.01 eV at 0, −0.06 eV at −1, −0.06 eV at −2 and −0.08 eV at −3. In that cell they and the perfect crystal were last relaxed with four k-points in place of one, which by itself changed their energies by up to 0.02 eV. DD-RSH-CAM wasn't run in that cell, and its energies at those charges are given the same changes. Any other charge takes the change of the nearest one that was repeated.", "As the Fermi level rises through the gap, the defect's charge goes from +1 to −1, then −2. (+1/−1) lies 0.26 eV above the valence-band top and 1.12 eV below the conduction-band bottom. It takes more than one electron at once, but there the charge 0 lies 0.00 eV higher, so near that a negative U isn't shown. (−1/−2) lies 0.96 eV above the valence-band top and 0.43 eV below the conduction-band bottom.", "Counting from the valence-band top, the study from r²SCAN+rVV10's energies, in HSE06's gap of 1.4 eV, has (+1/0) at 0.27 eV; (0/−1) at 0.45 eV; (−1/−2) at 1.02 eV. That puts (+1/0) 1.13 eV, (0/−1) 0.94 eV and (−1/−2) 0.37 eV below HSE06's conduction-band bottom.", "At a charge of +1, with one unpaired electron and 68% of the atoms' spin on five Mo, it has 4 Se at 1.97 to 2.01 Å, where Mo had 6 Se at 2.51 Å (of which 2 Se are now 3.37 Å away), and lies 0.9 Å off the site, and one Se atom has moved 1.0 Å towards the defect's site. At a charge of −1, with one unpaired electron and 83% of the atoms' spin on six Mo, it has 4 Se at 1.97 to 2.02 Å, where Mo had 6 Se at 2.51 Å (of which 2 Se are now 3.36 Å away), and lies 0.8 Å off the site, and one Se atom has moved 1.0 Å towards the defect's site. At a charge of −2, it has 4 Se at 1.97 to 2.02 Å, where Mo had 6 Se at 2.51 Å (of which 2 Se are now 3.36 Å away), and lies 0.8 Å off the site, and one Se atom has moved 0.9 Å towards the defect's site.", "The defect's own relaxation in DD-RSH-CAM gained 0.00 eV at +2, 0.01 eV at +1, 0.01 eV at 0, 0.01 eV at −1, 0.01 eV at −2, 0.01 eV at −3 and 0.01 eV at −4.", "At a charge of −2 the defect can capture a hole from the valence-band top, which frees 0.96 eV. The atoms then move, by 1.5 amu^½ Å in mass-weighted distance, and give 0.07 eV to phonons, so the emission peaks at 0.89 eV. They relax too little within the cell for the phonons' energy to be told from noise, but by a classical estimate the band is 0.14 eV wide at half its height at 300 K. As it came, that energy is 25 meV, for a Huang–Rhys factor of 2.6, which is only for information. The two states' parabolas cross 3.0 eV up, which is the classical barrier to capture without light. Any error in DD-RSH-CAM's gap passes into these energies. With so little relaxation the barrier can't be told from noise either. This hybrid's light, as it's calculated here, wasn't checked against measurement.", "Each layer's mean position in its plane was held, since in a supercell one defect can make whole layers slide, as it couldn't in a large crystal."]}, "run_times": ["HSE06 single point, with a search for lower states, in our DFT code (54 atoms): 728 s on 8 vCPUs (AMD EPYC).", "HSE06 relaxation, with a search for lower states, in our DFT code, 9 runs (54 atoms): 312 to 3,244 s each on 8 vCPUs (AMD EPYC, Intel Xeon).", "HSE06 band edges of the host in our DFT code, 2 runs (6 atoms): 14 to 16 s each on 16 vCPUs (AMD EPYC, Intel Xeon).", "HSE06 relaxation of the host's own cell in our DFT code (6 atoms): 10 s on 8 vCPUs (AMD EPYC).", "DD-RSH-CAM single point, with a search for lower states, in our DFT code (54 atoms): 1,452 s on 8 vCPUs (Intel Xeon).", "DD-RSH-CAM relaxation, with a search for lower states, in our DFT code, 9 runs (54 atoms): 513 to 9,181 s each on 8 vCPUs (AMD EPYC, Intel Xeon).", "DD-RSH-CAM band edges of the host in our DFT code, 2 runs (6 atoms): 22 to 23 s each on 16 vCPUs (AMD EPYC, Intel Xeon).", "DD-RSH-CAM relaxation of the host's own cell in our DFT code (6 atoms): 13 s on 8 vCPUs (AMD EPYC).", "HSE06 single point, with a search for lower states, in our DFT code (54 atoms): 28 s on one H100.", "DD-RSH-CAM single point, with a search for lower states, in our DFT code (54 atoms): 38 s on one H100.", "HSE06 single point of a reference in our DFT code, 2 runs (1 to 4 atoms): 16 to 22 s each on 8 vCPUs (AMD EPYC).", "r²SCAN+rVV10 single point, with a search for lower states, in our DFT code, 5 runs (54 atoms): 116 to 384 s each on 8 vCPUs (AMD EPYC, Intel Xeon).", "r²SCAN+rVV10 single point of a reference in our DFT code, 2 runs (1 to 4 atoms): 4 to 10 s each on 8 vCPUs (AMD EPYC, Intel Xeon).", "G₀W₀ of the host in our DFT code (6 atoms): 16 s on 16 vCPUs (AMD EPYC).", "G₀W₀ of a doped supercell in our DFT code (54 atoms): 67 s on 16 vCPUs (AMD EPYC)."]}